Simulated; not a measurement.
{"formula": "MoNiPd4", "space_group": "P2/m", "property": "optical response and colour of a metal", "method": {"name": "r²SCAN", "program": "dft", "known_error": "In our tests on 21 metals, its reflectance near 633 nm missed the measured one by 4 percentage points in the median, but by 19 to 28 in copper, TiN and AuAl₂, and in an earlier test by 38 in VN."}, "notes": ["The spectrum is that of independent particles, without local fields or spin–orbit coupling. The free electrons' damping isn't calculated, but taken as 0.1 eV. The transitions between bands are smeared by 0.1 eV, and their lifetimes, which would smooth peaks and dips, are left out.", "A reflectance is a flat surface's at normal incidence, and the colour is that of its mirror reflection in daylight. They and ε are means over polarisations. The film is free-standing and has that mean ε, and the sunlight is AM1.5G. The sphere is far smaller than the wavelength, and a value for a range is a mean over photon energy.", "The lowest plasmon is taken as the first energy at which ε₁ rises through zero with an ε₂ under 2, or under 5 if that zero is sharp. The strongest peak of energy loss can lie far higher. Over 8 eV ε₁ often grazes zero, so the plasmon can be many eV wide, and another zero could have counted. Its energy hasn't been tested against measurement."], "structure": {"cell": {"a": 4.714, "b": 2.73, "c": 6.639, "beta": 90.33}, "sites": [["Mo", "1a", 0, 0, 0], ["Ni", "1e", 0.5, 0.5, 0], ["Pd", "2m", 0.3287, 0, 0.3159], ["Pd", "2n", 0.1723, 0.5, 0.6732]], "relaxed_in": "r²SCAN", "starting_structure": "a calculated one from the Alexandria database"}, "values": {"unscreened_plasma_energy_of_free_electrons_eV": 4.7, "least_unscreened_plasma_energy_over_polarisations_eV": 2.92, "polarisation_of_plasmon_and_onset": "in the direction in which the crystal conducts best", "lowest_plasmon_eV": 8.73, "interband_onset_eV": null, "reflectance_percent": {"450 nm": 67, "550 nm": 70, "633 nm": 69, "650 nm": 70}, "permittivity_at_633_nm": {"ε1": -13, "ε2": 31}, "interband_ε2": {"0.5 eV": 132, "0.75 eV": 93, "1 eV": 62, "1.25 eV": 48, "1.5 eV": 43, "2 eV": 31, "3 eV": 16, "5 eV": 6.0}, "plasmonic_quality_−ε1/ε2_at_633_nm": 0.41, "colour_CIELAB": {"L*": 87, "a*": 0, "b*": 2, "C*": 2}, "sunlight_absorbed_by_an_opaque_piece_percent": 28, "daylight_through_a_10_nm_film_percent": 14, "width_of_hyperbolic_range_eV": 0.0, "absorption_of_a_small_sphere_in_water_um2_per_um3": {"400 to 700 nm": 10, "700 to 1350 nm": 2.7}, "mean_interband_ε2_from_800_to_2500_nm": 70}, "ground_state": {"method": "r²SCAN", "program": "dft", "energy_above_hull_meV_per_atom": 72, "magnetic_order": "none"}, "notes_on_the_results": {"notes": ["The free electrons' plasma energy is 4.70 eV (6.0 along b, 4.7 at 6° from a and 2.9 nearly perpendicular to the ab plane). The plasmon is given for light polarised in the direction in which the crystal conducts best. With the transitions between bands, the lowest plasmon lies at 8.73 eV, where that polarisation's ε₁ rises through zero and ε₂, with the free electrons' part, is 1.7.", "For light polarised in the direction in which the crystal conducts best, the ε₂ of the transitions between bands is already over 1 at 0.3 eV, the lowest energy that is looked at, so no onset is given. A clear window, in which it stays under 1 just above the plasmon, is looked for only where the plasmon lies under 5 eV.", "At 633 nm, depending on the polarisation, the reflectance runs from 67 to 71%, a contrast of 5 points by the unrounded values.", "The absorption of a small sphere of it in water has no strong, clear peak between 0.5 and 5 eV, but rises to 87 μm² per μm³ by 5 eV. The sphere's plasmon needs ε₁ near −3.5 and a small ε₂.", "From 0.3 eV, the lowest energy that is looked at, to 1.59 eV, ε₁ is negative for one polarisation and positive for another. But to count as hyperbolic it has to be larger in size than ε₂ in both, and no such range is 0.05 eV wide. Within that stretch it comes nearest at 0.56 eV, where ε is −123 + 144i along b and 34 + 99i nearly perpendicular to the ab plane."]}, "run_times": {"this_property": ["r²SCAN single point with independent-particle optics (6 atoms, 672 k-points, 336-point k-mesh for the optics, 112 bands, k·p interpolation between the k-points): 53 s on 4 vCPUs (AMD EPYC)."]}}